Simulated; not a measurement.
{"formula": "Ce3V2N6", "space_group": "I4/mmm", "property": "magnetic ground state among collinear orders", "method": {"name": "r²SCAN", "program": "dft", "known_error": "On compounds of Ce, Yb and the actinides in our tests, it told rightly whether a magnet has a net moment or is an antiferromagnet in 29 of 41, and gave moments to 30 of 43 that have no magnetic order. Its competing phases and elements may have used any of our builds. Put on one zero, their energies agreed within 0.13 meV per atom in nine of ten, but about one magnetic run in fifty ended in another state."}, "notes": ["The moments are spins alone, and a site's is that within a sphere whose radius is about 0.4 of its atom's shortest bond.", "A label such as Ce1 counts that element's sites, in the structure's order.", "r²SCAN leaves the 4f electron of trivalent Ce at the Fermi level, which can make an insulator a metal. A partly filled 4f shell has several states in r²SCAN, and a calculation can end in one that is up to 0.1 eV per atom above the lowest.", "r²SCAN can give a metal moments that are too large, or that the real one lacks, and can choose the wrong order.", "The moment on Ce is the spin alone, without the orbital moment, which opposes the spin and is usually larger."], "caution": "Some of these results are doubtful; see the notes after them.", "structure": {"cell": {"a": 3.827, "c": 19.326}, "sites": [["Ce", "2a", 0, 0, 0], ["Ce", "4e", 0, 0, 0.1797], ["V", "4e", 0, 0, 0.3992], ["N", "4e", 0, 0, 0.3038], ["N", "8g", 0, 0.5, 0.0833]], "relaxed_in": "r²SCAN", "starting_structure": "a calculated one from the Alexandria database"}, "values": {"magnetic_order": "antiferromagnetic", "kind_of_order_is_decided_in_this_method": false, "net_moment_μB_per_formula_unit": 0.0, "site_moments_μB": {"Ce1": [0.34, -0.34], "Ce2": [0.64, -0.64], "V": [0.1, -0.1]}, "list_of_orders": [{"order": "the ground state's order (spins opposed in all of the Ce1–Ce2 pairs at 3.47 Å, none of the Ce1–Ce1 pairs at 3.83 Å and half of the Ce2–Ce2 pairs at 3.83 Å)", "energy_meV_per_magnetic_atom": -1.4}, {"order": "spins opposed in all of the Ce1–Ce2 pairs at 3.47 Å, none of the Ce1–Ce1 pairs at 3.83 Å and none of the Ce2–Ce2 pairs at 3.83 Å", "energy_meV_per_magnetic_atom": 0}, {"order": "spins opposed in none of the Ce1–Ce2 pairs at 3.47 Å, all of the Ce1–Ce1 pairs at 3.83 Å and 3/4 of the Ce2–Ce2 pairs at 3.83 Å", "energy_meV_per_magnetic_atom": 2.4}]}, "ground_state": {"method": "r²SCAN", "program": "dft", "energy_above_hull_meV_per_atom": 0}, "notes_on_the_results": {"notes": ["By their coarse meshes of k-points, the list's energies can be several meV off.", "The magnetic order is undecided, since the lowest states are too close to rank with confidence. One of them has a net moment of 1.1 μB per formula unit, and the values are for another. Spins are opposed in all of the Ce1–Ce2 pairs at 3.47 Å and in none of the Ce1–Ce1 pairs at 3.83 Å. The spins form alternating (001) layers, 2.7 to 3.5 Å apart. The pairs that N bridges at over 140° are Ce–N–Ce at 5.17 Å (176°), all opposed; and Ce–N–Ce at 5.41 Å (167°), all parallel.", "This is the lowest state found from ten collinear starts. The list's distances and energies, per Ce, are from rougher runs with fewer k-points, on the structure relaxed from parallel spins. With the two compared states relaxed and with the full k-points, this state lies 1.1 meV per Ce below the state that parallel spins led to. Some spins of a parallel start turned over by themselves, so there is no relaxed parallel state to compare with. The list leaves out further states, from +9.7 up."]}}